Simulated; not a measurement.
{"material": "amorphous Ti₆₄Zr₃₆ oxide", "family": "amorphous high-κ oxides", "design": {"base": "Zr", "second": "Ti", "second_percent": 64, "third": null, "third_percent": 0, "fourth": null, "fourth_percent": 0, "nitrogen": 0}, "nominal_atomic_percent": {"O": 66.67, "Ti": 21.33, "Zr": 12.0}, "method": "The learned potential PET-MAD-S 1.6 cooled 6 melts of about 100 atoms (starting temperature 3200 to 4100 K) at 70 to 90 K/ps, with its pressure corrected to DFT's, to 45% of their starting temperature, and then to 300 K in a few ps. r²SCAN+rVV10 then relaxed each glass's atoms and volume at 0 K. Springs kept the hot anions from pairing. So fast a quench leaves more disorder than a real glass has, and the composition may really crystallise or unmix. VASP then calculated the cells in r²SCAN+rVV10 at one k-point, without spin. A cell counts as relaxed if no force is over 0.15 eV/Å. A learned potential proposes how the ions follow a strain or a field, and directions in which it slides are pinned. That can leave one cell's modulus a fifth too high. The moduli are Voigt's averages, an upper bound. Neighbours are counted within 1.32 times the cation's usual distance to its three nearest anions, and their means are over the cations. The mean bond length averages each kind of bond's median. The formation energy is from the elements' crystals and molecules, whose runs had their own cutoff and k-meshes, with no correction. The electrons' responses are plain r²SCAN's. The spectrum is of independent electrons on a finer mesh, with the empty bands raised by HSE06's shift. Tauc's line is fitted where α is 30,000 to 200,000 per cm, and no gap is given where it ends well below the cells' lowest transitions. The index is at 633 nm, from ε∞ in a finite field, with that spectrum's dispersion.", "check_against_measurements": {"summary": "Against measurements on dense films and bulk glasses of oxides and oxynitrides, this method's mean error, and its root-mean-square error in a change, were: density 1% low and 5% (45 cases); Young's modulus 18% low and 21% (29 cases); index 1% high and 3% (34 cases); dielectric constant κ 3% low and 37% (76 cases); Tauc gap 13% low and 23% (31 cases, and 1 with no value). Over amorphous materials of all sorts, they were 1% high and 2% for 50 bond lengths, and 1% high and 13% for 53 coordination numbers. No formation energy or thermal conductivity was compared.", "properties": {"density": {"bar": "met", "least_change_taken_as_resolved": "12%"}, "Young's modulus": {"bar": "missed, with an error in a change of 21% (23% among films), against a bar of 11% and 64% for predicting no change", "least_change_taken_as_resolved": "26%"}, "refractive index": {"bar": "missed, with an error in a change of 4.1% among films, against a bar of 3.5% and 19% for predicting no change", "least_change_taken_as_resolved": "7%"}, "dielectric constant κ": {"bar": "missed, with an error in a change of 37% (45% among films), against a bar of 15% and 90% for predicting no change", "least_change_taken_as_resolved": "57%"}, "Tauc gap": {"bar": "missed, with an error in a change of 23%, against a bar of 9% and 39% for predicting no change", "least_change_taken_as_resolved": "26%"}, "mean bond length": {"bar": "missed, with an error in a change of 2.7% among films, against a bar of 2% and 22% for predicting no change", "least_change_taken_as_resolved": "4%"}, "mean coordination number": {"bar": "missed, with an error in a change of 13% (15% among films), against a bar of 10% and 69% for predicting no change", "least_change_taken_as_resolved": "17%"}}}, "known_limit": "In the comparison with measurements, five of nine films with much La or Zr had a calculated κ of 1.6 to 1.8 times the measured one, though two of LaLuO₃ had a third too little. So a rise in κ that comes from adding either may not be real.", "density_g_per_cm3": {"mean": 4.583, "standard_error": 0.042, "cells": 5}, "youngs_modulus_gpa": {"mean": 135.217, "standard_error": 3.431, "cells": 5}, "refractive_index": {"mean": 2.349, "standard_error": 0.015, "cells": 4}, "static_dielectric_constant": {"mean": 28.389, "standard_error": 1.545, "cells": 4}, "tauc_gap_ev": {"mean": 4.119, "standard_error": 0.042, "cells": 4}, "mean_coordination": {"mean": 6.114, "standard_error": 0.032, "cells": 5}, "mean_bond_length_angstrom": {"mean": 2.024, "standard_error": 0.007, "cells": 5}, "formation_energy_ev_per_atom": {"mean": -3.43, "standard_error": 0.003, "cells": 5}, "reuss_lower_bound_on_youngs_modulus_gpa": 121.161, "neighbours": {"O": {"Ti": {"number": 1.816, "median_distance_angstrom": 1.944}, "Zr": {"number": 1.241, "median_distance_angstrom": 2.142}}, "Ti": {"O": {"number": 5.689, "median_distance_angstrom": 1.944}}, "Zr": {"O": {"number": 6.867, "median_distance_angstrom": 2.142}}}, "spectrum": {"note": "Near and below the gap it includes the defect states that so fast a quench leaves.", "photon_energy_ev": [3.1, 3.6, 4.1, 4.6, 5.1, 5.6, 6.1, 6.6, 7.1], "epsilon_2": [0.0, 0.0, 0.019, 0.889, 3.268, 5.18, 6.025, 5.919, 5.929]}, "notes_on_the_results": {"remarks": ["Cell 6 gave no relaxation. The relaxation stalled.", "HSE06's highest filled and lowest empty levels at Γ, which may be a defect's, lie 4.30, 4.11, 4.18, 4.19 eV apart in the cells. It puts the six levels on each side of the gap 1.20 eV further apart, on average, than r²SCAN does.", "Tauc's line is fitted to the cells' mean r²SCAN spectrum of independent electrons, raised by that much, where α is 30,000 to 200,000 cm⁻¹. α first reaches 10,000 cm⁻¹ at 4.25 eV and 100,000 cm⁻¹ at 4.70 eV.", "The cells' own indices are 2.313, 2.336, 2.373, 2.373, and those cells' mean density is 4.580 g/cm³."]}, "run_times": ["melt and quench on the learned potential PET-MAD-S 1.6 (with VASP's single points, to correct its pressure), 6 runs (99 to 102 atoms): 3,569 to 9,326 s each on 4 vCPUs (AMD EPYC, Intel Xeon).", "r²SCAN+rVV10 relaxation in VASP, 6 runs (99 to 102 atoms): 279 to 14,910 s each on 16 vCPUs (AMD EPYC, Intel Xeon).", "r²SCAN response to a field in VASP, 4 runs (99 to 102 atoms): 1,264 to 2,320 s each on 16 vCPUs (AMD EPYC, Intel Xeon).", "r²SCAN+rVV10 force constants in VASP, 4 runs (99 to 102 atoms): 952 to 2,000 s each on 16 vCPUs (AMD EPYC).", "r²SCAN+rVV10 elastic constants in VASP, 5 runs (99 to 102 atoms): 816 to 3,364 s each on 16 vCPUs (AMD EPYC, Intel Xeon).", "HSE06 levels in VASP, 4 runs (99 to 102 atoms): 198 to 463 s each on 16 vCPUs (AMD EPYC, Intel Xeon).", "r²SCAN optical spectrum in VASP, 4 runs (99 to 102 atoms): 830 to 1,517 s each on 16 vCPUs (AMD EPYC, Intel Xeon)."]}